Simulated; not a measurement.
{"formula": "Ga4SnS7", "space_group": "Pc", "property": "Bader charges", "method": {"name": "r²SCAN, with Bader's analysis of the density", "program": "our DFT code", "known_error": "In our tests on over 100 crystals, our DFT code's and VASP's mean charges of an element differed by 0.01 e in the median, and by about 0.3 e at most, in perchlorates, where our DFT code's match a calculation with all the electrons."}, "notes": ["A Bader charge is not an oxidation state: in a salt it's usually smaller, and in an alloy it also counts how the atoms share the space.", "Our own script averages the atoms' charges, and gives any maximum of the density on a bond between two like atoms of a non-metal or metalloid to those atoms.", "The values leave out spin–orbit coupling.", "The remaining notes are on the crystal's structure and ground state.", "The gap in r²SCAN is typically 20 to 30% too narrow, by our tests."], "structure": {"cell": {"a": 7.31, "b": 6.42, "c": 12.515, "beta": 106.36}, "sites": [["Ga", "2a", 0, 0.0605, 0], ["Ga", "2a", 0.2491, 0.4251, 0.508], ["Ga", "2a", 0.3703, 0.2469, 0.2424], ["Ga", "2a", 0.5044, 0.0726, 0.0022], ["Sn", "2a", 0.8489, 0.3677, 0.1984], ["S", "2a", 0.0916, 0.0642, 0.1915], ["S", "2a", 0.2163, 0.2435, 0.9294], ["S", "2a", 0.3629, 0.4198, 0.6924], ["S", "2a", 0.4771, 0.2628, 0.4367], ["S", "2a", 0.6029, 0.0608, 0.1935], ["S", "2a", 0.7325, 0.2586, 0.9565], ["S", "2a", 0.9626, 0.2702, 0.4358]], "relaxed_in": "r²SCAN", "starting_structure": "a measured one from the Crystallography Open Database"}, "values": {"mean_charges_e": {"Ga": 1.31, "Sn": 1.09, "S": -0.9}, "mean_basin_volumes_Å3": {"Ga": 12.4, "Sn": 30.1, "S": 28.8}}, "ground_state": {"method": "r²SCAN", "program": "our DFT code", "energy_above_hull_meV_per_atom": 0, "magnetic_order": "none"}, "run_times": {"this_property": ["Our DFT code, r²SCAN single point with Bader charges (24 atoms, 72 k-points): 28 s on 16 vCPUs (AMD EPYC)."]}}